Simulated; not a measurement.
{"material": "amorphous Ti₀.₈Y₀.₂O₁.₉ on monolayer MoS₂", "family": "amorphous insulators on monolayer channels", "design": {"channel": "MoS2", "host": "Ti", "guest": "Y", "share": 0.2, "nitrogen": 0}, "what": "one periodic stack of amorphous Ti₀.₈Y₀.₂O₁.₉ and monolayer MoS₂, with two interfaces", "formula": "Mo12Ti32Y8H8O80S24", "method": "A stack is periodic, with one perfect trigonal prismatic sheet of 12 formula units between the two faces of a film of the insulator. The film was melted and quenched alone by the learned potential PET-MAD, with every mass set to 25 u, and four hydrogens on each face, which extra anions balance (two H₂O in an oxide). Restraints kept it within 21 Å, the anions apart, and each hydrogen on an anion near its face. That potential, with D3's dispersion, laid the sheet on the film and set the stack's height. Then r²SCAN+rVV10 relaxed its atoms for up to about eight steps at Γ, and r²SCAN at one other k-point lined up the sheet and the film's middle by the potentials at their atoms. The insulator's edges are medians over 6 cells of the glass alone, which PET-MAD quenched and r²SCAN relaxed. They are from PBE0 with 1/ε∞ of exact exchange, in one snapshot of PET-MAD's zero-point and 300 K vibrations. The sheet is cut from the 2H crystal, as r²SCAN+rVV10 relaxes that. Its edges are the free sheet's in HSE06, each moved as spin–orbit coupling moves r²SCAN's. The code is our DFT code, but for the crystal, the spin–orbit shifts and the glass's ε∞, which are VASP's.", "check_against_measurements": {"summary": "This method failed its check, against 20 barriers for holes by photoemission on MoS₂ and WS₂ of one or more layers. A change of insulator was 1.31 eV off (root mean square), where 0.5 was allowed and predicting no change gives 1.28. The values were 1.0 eV off, and the worst, one each of TiO₂ and ZnO, 2.5 eV. Three changes of channel on silica were 0.95 eV off, against 0.57. Six conduction edges by internal photoemission were from 0.4 eV too low to 1.4 eV too high. These figures are from before hydrogen was tethered to the anions in the melt. The channel's gap, which the barrier for electrons subtracts, is unchecked, as are the density, the permittivity and the bonds.", "properties": {}}, "caveats": ["The barriers rest on the dipoles of the film's faces, which the potential and the assumed amount of hydrogen set, and the standard errors leave that out. The potential feels no long-range field, and nothing keeps a film unpolarised. So a stack's barriers are for the film's middle, between faces whose own can differ by 2 eV. An insulator that is grown on a sheet may meet it quite differently, and its screening of the sheet's gap isn't included.", "A stack has a gap if r²SCAN gives it over 0.3 eV at its one k-point. The others are averaged in, and the mean is unsound if they are the majority.", "By our own rule, a cell is partly crystallised if its cations' strongest Bragg peak is over half a perfect crystal's. Glassy ones have 0.15 to 0.4 of it, and some lie between.", "The hybrid's gaps of these glasses can miss those of real films by about 2 eV either way. Silica's is 9.9 eV against a measured 8.9 (Afanas'ev and Stesmans, 2000).", "The quick quench leaves defects in some films, such as molecules of water, or silicon with under four anions."], "against_photoemission": "This very pair wasn't compared. In the check's TiO₂ on monolayer MoS₂, the barrier for holes is within 0.1 eV of one group's measured value. In the check's TiO₂ on multilayer MoS₂, the barrier for holes is 2.49 eV above one group's measured value. Those two groups' measurements conflict by about 2.5 eV, once the calculated change with thickness is allowed for. This design may miss by another amount.", "this_stack": {"electron_barrier_ev": 1.029, "hole_barrier_ev": 1.811, "r2scan_gap_at_one_k_point_ev": 2.134}, "mean_of_all_stacks": {"electron_barrier_ev": 1.047, "hole_barrier_ev": 1.788, "percent_with_a_gap": 100.0}, "partly_crystallised": false, "strongest_bragg_peak_of_the_cations": 0.342, "closest_pair_across_without_hydrogen": {"atoms": "S–O", "angstrom": 2.85}, "hydrogens_on_no_anion": 0, "oxygens_with_two_or_more_hydrogens": 0, "quench_ps": 14.1, "structure_from_learned_potential": {"lattice_angstrom": [[11.0, 0.0, 0.0], [-5.5, 9.526, 0.0], [0.0, 0.0, 26.357]], "sites_fractional": [["Mo", 0.1555, 0.6676, 0.0631], ["S", 0.8224, 0.3343, 0.0042], ["S", 0.8223, 0.3344, 0.1219], ["Mo", 0.3236, 0.0017, 0.0624], ["S", 0.9887, 0.6668, 0.0039], ["S", 0.9886, 0.6679, 0.1218], ["Mo", 0.1566, 0.1687, 0.0623], ["S", 0.8207, 0.8339, 0.0037], ["S", 0.8202, 0.8343, 0.121], ["Mo", 0.3223, 0.5006, 0.0631], ["S", 0.9891, 0.1678, 0.0037], ["S", 0.9899, 0.1668, 0.1215], ["Mo", 0.4882, 0.8341, 0.0629], ["S", 0.1559, 0.5008, 0.0041], ["S", 0.1557, 0.5008, 0.1221], ["Mo", 0.4893, 0.3343, 0.0629], ["S", 0.1561, 0.0012, 0.0037], ["S", 0.1572, 0.0026, 0.1205], ["Mo", 0.6546, 0.667, 0.0627], ["S", 0.3235, 0.3354, 0.0039], ["S", 0.3224, 0.3343, 0.1217], ["Mo", 0.8215, 0.0007, 0.0625], ["S", 0.4879, 0.6674, 0.004], ["S", 0.4886, 0.6678, 0.1219], ["Mo", 0.6551, 0.1675, 0.063], ["S", 0.3222, 0.834, 0.0039], ["S", 0.3224, 0.8354, 0.1218], ["Mo", 0.8223, 0.5009, 0.063], ["S", 0.4898, 0.1685, 0.0038], ["S", 0.4889, 0.1679, 0.1218], ["Mo", 0.988, 0.8338, 0.0625], ["S", 0.6561, 0.5005, 0.0039], ["S", 0.6561, 0.5015, 0.122], ["Mo", 0.9891, 0.3337, 0.063], ["S", 0.6545, 0.0009, 0.0039], ["S", 0.655, 0.0007, 0.1218], ["O", 0.7042, 0.3014, 0.6043], ["O", 0.3174, 0.7892, 0.6323], ["O", 0.8141, 0.7334, 0.3478], ["O", 0.148, 0.759, 0.7232], ["O", 0.5789, 0.7598, 0.6307], ["O", 0.2406, 0.9716, 0.5424], ["O", 0.0247, 0.4047, 0.423], ["O", 0.0571, 0.694, 0.5403], ["O", 0.2041, 0.5189, 0.663], ["Y", 0.5872, 0.3654, 0.6525], ["Ti", 0.545, 0.7383, 0.4173], ["O", 0.5953, 0.3702, 0.4796], ["Ti", 0.1473, 0.7355, 0.2953], ["O", 0.1063, 0.9518, 0.3961], ["Y", 0.0951, 0.2721, 0.4747], ["O", 0.922, 0.2979, 0.6774], ["O", 0.6805, 0.1774, 0.4087], ["O", 0.3576, 0.6118, 0.4404], ["Y", 0.8334, 0.1977, 0.6061], ["Ti", 0.163, 0.5747, 0.4022], ["O", 0.809, 0.5082, 0.5298], ["Ti", 0.4179, 0.3767, 0.4506], ["O", 0.3872, 0.028, 0.3977], ["O", 0.442, 0.4462, 0.6215], ["O", 0.3375, 0.8141, 0.5399], ["Ti", 0.3141, 0.6596, 0.5029], ["O", 0.8226, 0.2807, 0.519], ["O", 0.1158, 0.8899, 0.2956], ["Ti", 0.7685, 0.82, 0.5107], ["Y", 0.2235, 0.4036, 0.5975], ["O", 0.1345, 0.2901, 0.2697], ["O", 0.9371, 0.6375, 0.282], ["Ti", 0.9049, 0.7933, 0.2737], ["O", 0.2034, 0.1704, 0.5934], ["O", 0.993, 0.4473, 0.5931], ["Ti", 0.8756, 0.6638, 0.5806], ["Ti", 0.2507, 0.678, 0.6959], ["O", 0.9114, 0.8405, 0.5649], ["Ti", 0.5838, 0.7718, 0.703], ["O", 0.7315, 0.9348, 0.7187], ["O", 0.7293, 0.4671, 0.7164], ["O", 0.3463, 0.1707, 0.4657], ["O", 0.3199, 0.3546, 0.5108], ["Ti", 0.9258, 0.0126, 0.7131], ["O", 0.88, 0.7545, 0.471], ["O", 0.1219, 0.8404, 0.8194], ["Ti", 0.6331, 0.625, 0.3182], ["O", 0.5763, 0.5657, 0.4333], ["O", 0.0113, 0.7088, 0.6301], ["O", 0.198, 0.9546, 0.638], ["O", 0.39, 0.609, 0.5634], ["O", 0.0335, 0.2206, 0.3525], ["Ti", 0.7364, 0.5603, 0.4618], ["O", 0.9327, 0.9764, 0.2969], ["Ti", 0.4915, 0.8397, 0.5829], ["O", 0.026, 0.2334, 0.5602], ["Ti", 0.868, 0.2394, 0.3837], ["Ti", 0.5106, 0.1755, 0.437], ["Y", 0.1178, 0.861, 0.4734], ["Y", 0.6903, 0.0397, 0.4805], ["O", 0.9652, 0.8451, 0.2095], ["O", 0.4212, 0.7573, 0.7245], ["Ti", 0.2418, 0.3605, 0.3374], ["O", 0.5515, 0.1239, 0.4996], ["O", 0.9939, 0.1756, 0.7468], ["O", 0.0866, 0.068, 0.5042], ["O", 0.1529, 0.4881, 0.5143], ["Ti", 0.2439, 0.0036, 0.3478], ["O", 0.6581, 0.6353, 0.5301], ["O", 0.5658, 0.7392, 0.3496], ["Ti", 0.8578, 0.5254, 0.3423], ["O", 0.0725, 0.6349, 0.3582], ["O", 0.8222, 0.9979, 0.5381], ["O", 0.1075, 0.0149, 0.7145], ["Ti", 0.1992, 0.8244, 0.5888], ["Ti", 0.5539, 0.6041, 0.5915], ["O", 0.5132, 0.1596, 0.3072], ["Ti", 0.9742, 0.4759, 0.5325], ["O", 0.8229, 0.5253, 0.4129], ["O", 0.1874, 0.2865, 0.6755], ["Ti", 0.7543, 0.6223, 0.7414], ["O", 0.8836, 0.7861, 0.7071], ["O", 0.2374, 0.5167, 0.3478], ["O", 0.9188, 0.9459, 0.7954], ["O", 0.5678, 0.8181, 0.5176], ["O", 0.3993, 0.2053, 0.6875], ["Ti", 0.0669, 0.8358, 0.6872], ["O", 0.2825, 0.1786, 0.3295], ["O", 0.7155, 0.5891, 0.6192], ["Ti", 0.0047, 0.0544, 0.5696], ["Ti", 0.9524, 0.8176, 0.8314], ["O", 0.1931, 0.7047, 0.4536], ["O", 0.8504, 0.1411, 0.231], ["Ti", 0.2323, 0.1436, 0.666], ["O", 0.6734, 0.4683, 0.3178], ["O", 0.7342, 0.8563, 0.4429], ["O", 0.1893, 0.6734, 0.2376], ["O", 0.2675, 0.3376, 0.4103], ["O", 0.4333, 0.4487, 0.3138], ["O", 0.9383, 0.0444, 0.6414], ["O", 0.5067, 0.3135, 0.3935], ["O", 0.8659, 0.3689, 0.3365], ["O", 0.7805, 0.0834, 0.3361], ["O", 0.5284, 0.8922, 0.4201], ["O", 0.3157, 0.8635, 0.3226], ["O", 0.5916, 0.6269, 0.7302], ["Ti", 0.6536, 0.2962, 0.5378], ["O", 0.7081, 0.6993, 0.2593], ["Ti", 0.3083, 0.1659, 0.5362], ["O", 0.6104, 0.0142, 0.592], ["Ti", 0.4904, 0.3008, 0.3257], ["O", 0.4748, 0.2533, 0.568], ["Ti", 0.0741, 0.3453, 0.7096], ["Ti", 0.9386, 0.1403, 0.2886], ["O", 0.8934, 0.1282, 0.4354], ["O", 0.9422, 0.8409, 0.899], ["O", 0.8177, 0.651, 0.8076], ["O", 0.1388, 0.5154, 0.7514], ["Y", 0.9067, 0.9534, 0.3838], ["Y", 0.5419, 0.9961, 0.3468], ["H", 0.809, 0.1856, 0.212], ["H", 0.1645, 0.3323, 0.2368], ["H", 0.0619, 0.9064, 0.2005], ["H", 0.2797, 0.7049, 0.2225], ["H", 0.0889, 0.5277, 0.7789], ["H", 0.1551, 0.8203, 0.788], ["H", 0.9505, 0.0391, 0.8083], ["H", 0.022, 0.8839, 0.9214]]}, "structure_after_r2scan": {"lattice_angstrom": [[11.0, 0.0, 0.0], [-5.5, 9.526, 0.0], [0.0, 0.0, 26.357]], "sites_fractional": [["Mo", 0.1462, 0.6615, 0.0624], ["S", 0.8135, 0.3284, 0.0034], ["S", 0.8135, 0.3281, 0.1218], ["Mo", 0.3146, 0.9951, 0.0616], ["S", 0.9793, 0.6609, 0.003], ["S", 0.9798, 0.662, 0.1216], ["Mo", 0.1469, 0.1625, 0.0615], ["S", 0.8113, 0.8275, 0.0032], ["S", 0.8116, 0.8276, 0.1211], ["Mo", 0.313, 0.495, 0.0623], ["S", 0.9794, 0.1616, 0.0027], ["S", 0.981, 0.1611, 0.1213], ["Mo", 0.48, 0.8282, 0.0622], ["S", 0.1462, 0.4948, 0.0031], ["S", 0.1465, 0.4948, 0.1217], ["Mo", 0.4801, 0.3281, 0.0622], ["S", 0.1465, 0.9945, 0.0027], ["S", 0.1483, 0.9962, 0.1198], ["Mo", 0.6458, 0.6612, 0.0623], ["S", 0.3141, 0.3293, 0.0028], ["S", 0.3128, 0.3281, 0.1214], ["Mo", 0.813, 0.9947, 0.0622], ["S", 0.4796, 0.6614, 0.003], ["S", 0.4794, 0.6615, 0.1217], ["Mo", 0.6467, 0.1615, 0.0624], ["S", 0.3132, 0.8273, 0.0028], ["S", 0.3136, 0.8288, 0.1213], ["Mo", 0.8134, 0.495, 0.0625], ["S", 0.4812, 0.1623, 0.0028], ["S", 0.4798, 0.1612, 0.1214], ["Mo", 0.9785, 0.8274, 0.0621], ["S", 0.6469, 0.4949, 0.0031], ["S", 0.6463, 0.4948, 0.1217], ["Mo", 0.9801, 0.328, 0.0624], ["S", 0.6465, 0.995, 0.003], ["S", 0.6466, 0.9946, 0.1216], ["O", 0.7054, 0.3025, 0.604], ["O", 0.3176, 0.7881, 0.6317], ["O", 0.8169, 0.7365, 0.3469], ["O", 0.152, 0.7598, 0.723], ["O", 0.5809, 0.7598, 0.6308], ["O", 0.2447, 0.9712, 0.5417], ["O", 0.0274, 0.4048, 0.4225], ["O", 0.0604, 0.695, 0.5405], ["O", 0.2103, 0.5199, 0.6624], ["Y", 0.5886, 0.3665, 0.6524], ["Ti", 0.5479, 0.7393, 0.4178], ["O", 0.5969, 0.3722, 0.4795], ["Ti", 0.1471, 0.7379, 0.2955], ["O", 0.1056, 0.9554, 0.3968], ["Y", 0.0951, 0.2701, 0.4761], ["O", 0.9273, 0.2975, 0.6766], ["O", 0.6833, 0.1781, 0.4091], ["O", 0.3599, 0.6125, 0.4408], ["Y", 0.8351, 0.2014, 0.6051], ["Ti", 0.1649, 0.5739, 0.4014], ["O", 0.8106, 0.5088, 0.5294], ["Ti", 0.4186, 0.377, 0.4504], ["O", 0.3884, 0.0282, 0.3981], ["O", 0.4456, 0.4479, 0.6217], ["O", 0.343, 0.815, 0.5391], ["Ti", 0.311, 0.6577, 0.5026], ["O", 0.8251, 0.2814, 0.5191], ["O", 0.1134, 0.8902, 0.2973], ["Ti", 0.7694, 0.8238, 0.5113], ["Y", 0.2288, 0.4035, 0.5974], ["O", 0.1433, 0.2905, 0.2696], ["O", 0.9367, 0.6382, 0.2817], ["Ti", 0.9047, 0.7942, 0.2729], ["O", 0.2083, 0.1724, 0.5938], ["O", 0.9909, 0.4502, 0.5934], ["Ti", 0.8768, 0.665, 0.5801], ["Ti", 0.2539, 0.6774, 0.6959], ["O", 0.9127, 0.842, 0.5654], ["Ti", 0.5872, 0.7726, 0.7029], ["O", 0.7358, 0.9356, 0.7183], ["O", 0.7291, 0.4661, 0.717], ["O", 0.3495, 0.1738, 0.4652], ["O", 0.3214, 0.355, 0.5108], ["Ti", 0.931, 0.0131, 0.716], ["O", 0.8828, 0.7549, 0.4721], ["O", 0.1221, 0.8426, 0.8179], ["Ti", 0.6345, 0.6262, 0.3186], ["O", 0.5784, 0.5672, 0.4328], ["O", 0.0124, 0.7101, 0.6299], ["O", 0.1967, 0.9543, 0.6375], ["O", 0.3939, 0.6102, 0.5623], ["O", 0.0355, 0.2228, 0.3514], ["Ti", 0.7384, 0.5631, 0.4621], ["O", 0.9314, 0.9784, 0.2947], ["Ti", 0.4946, 0.84, 0.583], ["O", 0.0295, 0.235, 0.5621], ["Ti", 0.8688, 0.2401, 0.3835], ["Ti", 0.5133, 0.1769, 0.4364], ["Y", 0.1182, 0.8613, 0.473], ["Y", 0.695, 0.0436, 0.4807], ["O", 0.9706, 0.8493, 0.2096], ["O", 0.425, 0.7591, 0.7242], ["Ti", 0.2466, 0.3626, 0.3374], ["O", 0.5541, 0.126, 0.4993], ["O", 0.9985, 0.1776, 0.7474], ["O", 0.0945, 0.0716, 0.506], ["O", 0.1526, 0.4858, 0.5148], ["Ti", 0.2432, 0.0038, 0.3488], ["O", 0.6616, 0.6361, 0.5297], ["O", 0.5693, 0.7439, 0.35], ["Ti", 0.86, 0.5265, 0.3422], ["O", 0.0735, 0.6357, 0.3579], ["O", 0.8302, 0.0038, 0.5379], ["O", 0.1118, 0.0139, 0.7161], ["Ti", 0.201, 0.8252, 0.5888], ["Ti", 0.5566, 0.6053, 0.591], ["O", 0.5242, 0.1633, 0.308], ["Ti", 0.9754, 0.4769, 0.5324], ["O", 0.8237, 0.5274, 0.4124], ["O", 0.1919, 0.2875, 0.6757], ["Ti", 0.7541, 0.6202, 0.7429], ["O", 0.8858, 0.783, 0.7093], ["O", 0.2413, 0.5191, 0.3473], ["O", 0.9184, 0.9456, 0.7955], ["O", 0.5798, 0.8235, 0.5194], ["O", 0.4014, 0.2039, 0.6865], ["Ti", 0.0679, 0.8347, 0.6876], ["O", 0.2877, 0.1796, 0.3293], ["O", 0.718, 0.5904, 0.6192], ["Ti", 0.0074, 0.0549, 0.5724], ["Ti", 0.9526, 0.8169, 0.832], ["O", 0.1917, 0.7019, 0.4536], ["O", 0.8566, 0.1674, 0.2336], ["Ti", 0.2328, 0.1418, 0.6663], ["O", 0.6756, 0.471, 0.318], ["O", 0.7374, 0.8572, 0.4429], ["O", 0.1921, 0.6771, 0.2381], ["O", 0.2674, 0.3369, 0.4102], ["O", 0.4363, 0.4507, 0.3144], ["O", 0.9489, 0.0406, 0.6427], ["O", 0.5096, 0.3146, 0.3932], ["O", 0.867, 0.3691, 0.3363], ["O", 0.7837, 0.0819, 0.3376], ["O", 0.53, 0.8928, 0.422], ["O", 0.316, 0.8668, 0.3229], ["O", 0.5929, 0.6266, 0.7302], ["Ti", 0.6533, 0.298, 0.5374], ["O", 0.7081, 0.6989, 0.2592], ["Ti", 0.3082, 0.1646, 0.5355], ["O", 0.6144, 0.0145, 0.5925], ["Ti", 0.495, 0.3006, 0.3252], ["O", 0.4774, 0.2573, 0.567], ["Ti", 0.0789, 0.3464, 0.7094], ["Ti", 0.9446, 0.1464, 0.2882], ["O", 0.8968, 0.1294, 0.4351], ["O", 0.9438, 0.844, 0.8991], ["O", 0.8173, 0.65, 0.8093], ["O", 0.1416, 0.5181, 0.7507], ["Y", 0.9055, 0.958, 0.3819], ["Y", 0.5428, 0.993, 0.3473], ["H", 0.8358, 0.2378, 0.2218], ["H", 0.1765, 0.3324, 0.2368], ["H", 0.0653, 0.9194, 0.2008], ["H", 0.2818, 0.715, 0.2217], ["H", 0.0856, 0.5324, 0.7754], ["H", 0.1569, 0.8186, 0.7877], ["H", 0.9371, 0.0319, 0.8118], ["H", 0.0246, 0.8871, 0.9212]]}, "definitions": "The barrier for holes is the channel's valence edge less the insulator's, and that for electrons is the insulator's conduction edge less the channel's. By our own rule, the glass's valence edge passes over one filled level for every 20 anions, which in oxides usually puts it 0.2 to 0.7 eV under the highest, and with nitrogen can put it further. Its conduction edge passes over up to as many empty levels that are spread over fewer than ten atoms.", "run_times": ["r²SCAN and HSE06 on the channel in our DFT code, 2 runs (3 to 12 atoms): 8 to 30 s each on 16 vCPUs (AMD EPYC, Intel Xeon).", "melt, quench and vibrations of the glass with PET-MAD, 6 runs (116 atoms): 1,840 to 1,941 s each on 4 vCPUs (AMD EPYC).", "r²SCAN relaxation of the glass in our DFT code, 6 runs (116 atoms): 172 to 366 s each on 16 vCPUs (AMD EPYC).", "levels of the glass in our DFT code, once with HSE06 and twice with dielectric-dependent PBE0, 6 runs (116 atoms): 298 to 775 s each on 16 vCPUs (AMD EPYC, Intel Xeon).", "melt and quench of the film with PET-MAD, 16 runs (128 atoms): 1,854 to 2,181 s each on 4 vCPUs (AMD EPYC).", "relaxation of the sheet on the film with PET-MAD and D3, 16 runs (164 atoms): 467 to 1,077 s each on 4 vCPUs (AMD EPYC).", "r²SCAN+rVV10 relaxation of the stack in our DFT code, 16 runs (164 atoms): 61 to 167 s each on 16 vCPUs (AMD EPYC, Intel Xeon)."]}